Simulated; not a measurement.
{"formula": "La2MgMnO6", "space_group": "C2/m", "property": "effective masses", "method": {"name": "r²SCAN+U without spin–orbit coupling or phonons, as the bare bands' conductivity masses, averaged over each edge's carriers at 300 K", "program": "The DFT code and BoltzTraP2 26.3.1"}, "notes": ["A carrier's mass is the harmonic mean over directions.", "The distance to the next band is the least at one k-point, among the states within 0.1 eV of the edge.", "The masses are averaged over magnetic domains.", "The moments are held in their order, which a real crystal may have lost at 300 K. Another order, even of nearly the same energy, can halve or double a heavy mass.", "These masses can depend strongly on the U, and with the same U two codes differed by a quarter in one of our tests. Real carriers in such a crystal may hop as small polarons, which are left out.", "The remaining notes are on the crystal's structure and ground state.", "In our tests on oxides, the gap in r²SCAN with a U missed measured ones by 0.5 eV on average, and was about as often too wide as too narrow.", "r²SCAN+U can choose the wrong magnetic order, or give one to a crystal that really has none."], "caution": "Some of these results are doubtful; see the notes after them.", "values": {"electron_mass_mₑ": 2.1, "electron_masses_by_direction_mₑ": {"at 5° from the normal to the bc plane": 1.7, "along b": 2.4, "at 5° from c": 2.5}, "electron_density_of_states_mass_mₑ": 2.0, "effective_density_of_conduction_states_at_300_K_per_cm3": 7.3e+19, "distance_to_the_next_conduction_band_of_its_spin_eV": 0.25, "hole_mass_mₑ": 3.5, "hole_masses_by_direction_mₑ": {"along b": 1.9, "at 11° from a": 5.6, "at 11° from the normal to the ab plane": 7.4}, "hole_density_of_states_mass_mₑ": 4.8, "effective_density_of_valence_states_at_300_K_per_cm3": 2.6e+20, "distance_to_the_next_valence_band_of_its_spin_eV": 0.0}, "structure": {"cell": {"a": 9.481, "b": 5.462, "c": 5.527, "beta": 125.37}, "sites": [["La", "4i", 0.2496, 0, 0.7446], ["Mg", "2a", 0, 0, 0], ["Mn", "2d", 0, 0.5, 0.5], ["O", "4i", 0.2595, 0, 0.1898], ["O", "8j", 0.0376, 0.2573, 0.2979]], "relaxed_in": "r²SCAN+U (U = 1.7 eV on Mn)", "starting_structure": "a calculated one from the Alexandria database"}, "ground_state": {"method": "r²SCAN+U", "program": "dft", "energy_above_hull_meV_per_atom": 0, "magnetic_order": "antiferromagnetic"}, "notes_on_the_results": {"notes": ["The magnetic cell is twice as large as the crystal's primitive cell. That folds the bands, so the next band can be the same one, brought from another wavevector."], "on_the_method": {"known_error": "We have no test on magnets or on bands as narrow as its holes', whose masses depend strongly on the functional and the U, and whose real carriers often hop as small polarons."}}, "run_times": {"this_property": ["r²SCAN+U single point with band energies, 5 runs (20 atoms, 192 k-points, spin-polarised): from 33 s (bands at 110 k-points) to 82 s (bands at 320 k-points) on 16 vCPUs (AMD EPYC), summing to 5.0 min.", "BoltzTraP2, band interpolation and Boltzmann transport (20 atoms, 18 bands, 655 irreducible k-points): 9 s on 4 vCPUs (AMD EPYC).", "Together these used 81 vCPU-minutes."]}}